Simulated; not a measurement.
{"formula": "BaZn2(AsO4)2", "space_group": "P2_1/c", "property": "point defect", "of": {"defect": "Si on As's site", "site": ["As", "4e", 0.0598, 0.0861, 0.7431]}, "method": {"name": "r²SCAN supercell at one k-point, searched from several starting structures in PBEsol, relaxed in VASP, given its energies by single points in our DFT code, corrected for its size, and set against HSE06's band edges", "program": "VASP 6.6.1 for the supercells' structures, with our DFT code for their energies, our DFT code for the band edges and the permittivity, and pydefect 0.10.1 for the correction", "known_error": "Twenty-four acceptors' levels were 0.26 eV from measured ones on average, and mostly too deep, and localised holes were up to 0.8 eV too deep; formation energies were 0.5 eV off for Schottky and Frenkel pairs, nearly all in halides, and a like calculation of neutral oxygen vacancies was 0.8 eV off. All those tests but the oxygen vacancies' had VASP's energies for the supercells, and not our DFT code's. The cells weren't relaxed again in our DFT code, which would usually change the energies only slightly. A capture's relaxation and emission peak are more sensitive to that."}, "notes": ["Charges from +1 to −1 were calculated, in a supercell of 104 atoms whose images lie 12.7 Å apart. There, at one mean-value k-point, away from Γ, VASP relaxed twelve defect structures with PBEsol, and then, with r²SCAN, the best at each charge that the defect held. A relaxation stops, often at its first step in the second functional, once it is predicted to gain under 4 meV more in the first or 8 meV in the second, and that gain is counted. One that runs out of steps may have up to 50 meV left. The size correction (after Kumagai and Oba) uses a static permittivity of 7.2 to 7.5 by axis. Of two sites it is on the one that is lowest at a charge of −1, by 0.22 eV in PBEsol. Its other charges were started only there, and on another site its levels may differ.", "The remaining notes are on the crystal's structure and ground state.", "The gap in r²SCAN is typically 20 to 30% too narrow, by our tests."], "caution": "Some of these results are doubtful; see the notes after them.", "values": {"host_band_gap_eV": 5.2, "stable_charges": [0, -1], "further_charges_may_be_stable": true, "transition_levels": [{"charges": "0/-1", "above_valence_band_eV": 2.05, "below_conduction_band_eV": 3.15, "kind": "hole localised at the defect"}], "formation_energy_with_fermi_level_at_valence_band_top_eV": {"+1": null, "0": 1.65, "-1": 3.7}, "formation_energy_with_fermi_level_in_mid_gap_eV": 1.1, "growth_for_these_energies": {"favours_the_defect": "most", "chemical_potentials_from_elements_at_0_K_eV": {"Si": -6.86, "As": -2.38}, "in_equilibrium_with": ["O₂ gas at 1000 K and 1 bar", "solid SiO₂ from the Materials Project", "solid Ba₃(AsO₄)₂ from the Materials Project", "solid Zn₂SiO₄ from the Materials Project"]}, "unpaired_electrons": {"0": 1, "-1": 0}, "capture_of_a_carrier": {"charge_before": 0, "captures": "electron", "zero_phonon_line_eV": 3.15, "relaxation_energy_eV": 1.27, "mean_phonon_energy_meV": 60, "huang_rhys_factor": 21.1, "classical_barrier_to_nonradiative_capture_eV": 0.7, "emission_peak_if_radiative_eV": 1.88, "emission_width_at_300_K_eV": 0.72}}, "structure": {"cell": {"a": 8.831, "b": 10.027, "c": 9.405, "beta": 91.41}, "sites": [["Ba", "4e", 0.2491, 0.0855, 0.1097], ["Zn", "4e", 0.0804, 0.6857, 0.0568], ["Zn", "4e", 0.4291, 0.0758, 0.7194], ["As", "4e", 0.0598, 0.0861, 0.7431], ["As", "4e", 0.4476, 0.7007, 0.067], ["O", "4e", 0.0093, 0.0638, 0.3076], ["O", "4e", 0.06, 0.1958, 0.6081], ["O", "4e", 0.0547, 0.6308, 0.6226], ["O", "4e", 0.2364, 0.08, 0.8174], ["O", "4e", 0.282, 0.6424, 0.0018], ["O", "4e", 0.4195, 0.1942, 0.5594], ["O", "4e", 0.4383, 0.6381, 0.6206], ["O", "4e", 0.4903, 0.1032, 0.2959]], "relaxed_in": "r²SCAN", "starting_structure": "a measured one from the Crystallography Open Database"}, "ground_state": {"method": "r²SCAN", "program": "our DFT code", "energy_above_hull_meV_per_atom": 0, "magnetic_order": "none"}, "notes_on_the_results": {"notes": ["Aligned by the mean electrostatic potential, HSE06's valence-band top lies 0.90 eV below r²SCAN's, and its conduction-band bottom 0.44 eV above r²SCAN's, whose gap is 3.86 eV with the supercell's settings. Unless it is said below, a deep level stays put while those edges move, so its depth changes by that edge's shift.", "The formation energies and levels are from single points in our DFT code with r²SCAN, at the same k-point, on the structures that VASP relaxed: the perfect cell's and the defect's at charges of +1, 0 and −1, and also as the trapped hole distorts it. The elements' energies are our DFT code's too, as the chemical potentials are. The structures, the spins, the orbitals that decide which states count and the relaxation that follows a capture are VASP's. So are r²SCAN's own gap and band edges above, and the energy by which the perfect crystal traps a carrier, which therefore compares only roughly with the energies here.", "At the level (0/−1) the hole is localised on a pair of O that were 2.68 Å apart. Its energy is taken from the orbital that it empties, in the distorted cell with that orbital filled, since r²SCAN would spread it out, and moves with the valence-band top from r²SCAN to HSE06. It isn't known whether the defect can turn positive, since no starting structure put a second hole into the first one's distortion.", "At a charge of −1, it has 4 O at 1.63 Å, where As had 4 O at 1.69 Å. At a charge of 0 the defect has the localised hole. It is shared by two O, which close from 2.68 to 2.47 Å and hold 59% and 29% of its orbital.", "At a charge of +1 it or the atoms near it can rearrange, but the best such structure that was found didn't come out stable: it has 4 O at 1.57 to 1.70 Å, where As had 4 O at 1.69 Å, and lies 0.3 Å off the site, and one O atom has moved 0.9 Å off its site, and two O have formed a bond of 1.57 Å.", "At a charge of 0 the defect can capture an electron from the conduction-band bottom, which frees 3.15 eV. The atoms then move, by 3.9 amu^½ Å in mass-weighted distance, and give 1.27 eV to phonons, so the emission peaks at 1.88 eV. Of that relaxation, 0.36 eV is the correction for the cell's size, mostly for the ions' polarisation beyond it. The motion and its forces are only those within the cell. By the forces that set off that motion, the phonons' mean energy is 60 meV, and so the Huang–Rhys factor is 21. That makes the band 0.65 eV wide at half its height in the cold, and 0.72 eV at 300 K. The two states' parabolas cross 0.70 eV up, which is the classical barrier to capture without light. Any error in HSE06's gap passes into these energies. Stiff modes rule the phonons' mean energy, so the Huang–Rhys factor is a lower bound. The electron is taken from its band's edge, though by this method it first traps itself in this crystal, by 0.52 eV, which would lower the zero-phonon line by as much. In our tests in GaN, this method's emission peaks were 0.15 to 0.9 eV too low.", "By this method a hole also traps itself in the perfect crystal, by 0.83 eV, so no more than the rest of its depth binds it to the defect.", "O₂ is taken as no richer than at 1000 K and 1 bar, and all else is at 0 K. With the Fermi level less than 1.50 eV below the conduction-band bottom its energy is below zero, so it would form until it had pushed the Fermi level back.", "Only the nearest neighbours are listed, so longer bonds may be left out. HSE06 often makes so wide a gap too narrow, by a few tenths of an eV or, in the widest, by over 2 eV, so levels may lie further from one edge or both than is given, and one just inside the true gap may be missed. The edges' error also passes into the formation energies of charged states, and of those with a shallow or localised carrier.", "With two or more holes, this defect may have a lower structure than the search found, since two O atoms can then bond, and not every pair was tried. So the values that this is likeliest to change aren't given, and the others are for the structures that were found."]}, "run_times": {"this_property": ["Our DFT code, r²SCAN single point (52 atoms, 16 k-points): 13 s on 16 vCPUs (AMD EPYC).", "Our DFT code, HSE06 single point (52 atoms, 8 k-points): 4.2 min on 32 vCPUs (AMD EPYC).", "Our DFT code, r²SCAN single point with band energies (52 atoms, 24 k-points, bands at 4 k-points): 19 s on 16 vCPUs (AMD EPYC).", "Our DFT code, r²SCAN DFPT Γ-point phonons, permittivity and Born charges with their ground state (52 atoms, 16 k-points, further k-points of its own for the field's response): 4.8 min on 16 vCPUs (AMD EPYC).", "pydefect, finite-size charge corrections, 20 runs: 2 to 7 s each on 4 vCPUs (AMD EPYC), summing to 58 s.", "Our DFT code, r²SCAN single point, 5 runs (104 atoms, 1 k-point): from 54 s (charged cell) to 2.1 min (spin-polarised) on 4 vCPUs (Intel Xeon), summing to 5.8 min.", "Our DFT code, r²SCAN single point with band energies (52 atoms, 24 k-points, bands at 12 k-points): 3.4 min on 4 vCPUs (Intel Xeon).", "Its runs, timed or not, include those on the perfect crystal, and any on an element, but not those behind its hull of competing phases."]}}